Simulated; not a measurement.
{"formula": "YSn3", "space_group": "I4/mmm", "property": "relaxed structure and formation energy", "method": {"name": "r²SCAN", "program": "dft", "known_error": "On alloys and other crystals with few anions or none in our tests, it missed measured formation enthalpies by 0.05 eV per atom and volumes by 1.5% on average. Its competing phases and elements may have used any of our builds. Put on one zero, their energies agreed within 0.13 meV per atom in nine of ten, but about one magnetic run in fifty ended in another state."}, "notes": ["A learned potential took the relaxation's first steps, and DFT finished it. No distortion of lower symmetry was looked for, except any that an order of spins or orbitals brings, so the crystal may be unstable against one.", "The values with spin–orbit coupling rest on a further run, with no atom moved. All the others leave it out.", "The hull is built from a list of measured and predicted phases of these elements, in the same method. Most of those were relaxed by a learned potential and then loosely by DFT, which in a few left the potential's cell as it was.", "In our tests the cohesive energies of 22 transition metals missed by 0.4 eV per atom on average, and a compound carries its elements' errors in proportion.", "The states at the Fermi level are averaged over about 0.1 eV.", "A label such as Sn1 counts that element's sites, in the structure's order.", "The formation energy is relative to hcp Y (ferromagnetic in r²SCAN, unlike the real metal; the moments lower that metal by about 40 meV per Y atom) and grey Sn.", "The relaxed crystal is itself among the listed phases, one from the Materials Project.", "r²SCAN puts grey tin, the reference for Sn, about 0.1 eV per atom too far below white tin, the metal (against the real difference in Mehl et al., arXiv:2010.07168). So a metal's formation energy can be about 0.1 eV too high for each Sn atom, as our fit to measured intermetallics also finds, with a wide scatter. That changes its energy above the hull only where elemental Sn is a competing phase."], "structure": {"cell": {"a": 4.446, "c": 10.584}, "sites": [["Y", "2a", 0, 0, 0], ["Sn", "2b", 0, 0, 0.5], ["Sn", "4d", 0, 0.5, 0.25]], "relaxed_in": "r²SCAN", "before_relaxation": {"source": "a calculated one from the Alexandria database", "space_group": "I4/mmm", "cell": {"a": 4.473, "c": 10.578}, "sites": [["Y", "2a", 0, 0, 0], ["Sn", "2b", 0, 0, 0.5], ["Sn", "4d", 0, 0.5, 0.25]]}}, "values": {"formation_energy_eV_per_atom": -0.371, "energy_above_hull_meV_per_atom": 109, "cohesive_energy_eV_per_atom": 3.85, "band_gap_eV": 0.0, "states_at_fermi_level_per_eV_per_atom": 0.57, "unenhanced_sommerfeld_coefficient_mJ_per_K2_per_mol_of_atoms": 1.34, "density_g_per_cm3": 7.06, "volume_Å3_per_atom": 26.16, "magnetic_order": "none", "formation_energy_with_spin_orbit_eV_per_atom": -0.372, "band_gap_with_spin_orbit_eV": 0.0, "states_at_fermi_level_with_spin_orbit_per_eV_per_atom": 0.57, "dimensions_of_bonding": 3, "is_polar": false, "nearest_neighbours_Å": {"Sn–Sn": 3.14, "Y–Sn": 3.14}, "neighbours": {"Y": "12 Sn (4 at 3.14 and 8 at 3.46 Å) [cuboctahedron]", "Sn1": "4 Y at 3.14 Å and 8 Sn at 3.46 Å [cuboctahedron]", "Sn2": "8 Sn (4 at 3.14 and 4 at 3.46 Å) and 4 Y at 3.46 Å"}, "lowest_mixture_of_other_formulas": [{"formula": "Y2Sn5", "space_group": "Pmmn", "share_of_atoms": 0.875, "formation_energy_eV_per_atom": -0.549, "structure_is_by_analogy": true}, {"formula": "Sn", "share_of_atoms": 0.125}], "energy_above_that_mixture_meV_per_atom": 109}, "measured": ["Measured on YSn3 (Pm-3m): formation enthalpy -209.2 kJ/mol (calorimetry)."], "notes_on_the_results": {"notes": ["Another structure of this formula, one built by analogy with a form of YGe₃, in space group Cmcm, lies 104 meV per atom below the crystal. That structure has a formation energy of −0.475 eV per atom and 26.7 Å³ per atom, and is listed with 8 atoms in its primitive cell. On its own mesh of k-points, that structure's gap is zero in r²SCAN.", "No lower state came from starting with parallel or opposed spins."]}, "run_times": {"relaxation_and_ground_state": ["The learned potential PET-MAD, first guess at the structure, which DFT may not use (4 atoms): 11 s on 4 vCPUs (AMD EPYC).", "r²SCAN single point, 9 runs: from 6 s (4 atoms, 432 k-points, light settings) to 33 s (8 atoms, 216 k-points, spin-polarised, light settings) on 4 vCPUs (Intel Xeon), summing to 1.8 min.", "r²SCAN single point (8 atoms, 256 k-points, spin-polarised, light settings): 11 s on 16 vCPUs (Intel Xeon).", "r²SCAN relaxation (4 atoms, 400 k-points, 4 steps): 10 s on 4 vCPUs (Intel Xeon).", "r²SCAN relaxation (4 atoms, 2,025 k-points, 5 steps): 12 s on 16 vCPUs (Intel Xeon).", "r²SCAN single point with band energies (4 atoms, 512 k-points, bands at 199 k-points): 14 s on 4 vCPUs (Intel Xeon).", "r²SCAN single point with density of states (4 atoms, 1,728 k-points): 18 s on 4 vCPUs (Intel Xeon).", "r²SCAN+SOC single point with density of states (4 atoms, 1,728 k-points): 26 s on 16 vCPUs (Intel Xeon).", "Together these used 24 vCPU-minutes."]}}